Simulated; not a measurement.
{"material": "amorphous SiO₂/largely crystalline HfO₂ with an oxide layer of 75% Mg and 25% Li", "family": "dipole layers between amorphous silica and largely crystalline hafnia", "design": {"dopant": "Mg", "codopant": "Li", "share": 25}, "added_cations_1e14_per_cm2": {"Li": 1.81, "Mg": 5.44}, "method": "Learned potentials made this structure. NEP89 quenched the two films, and PET-MAD relaxed them, and then, with every mass set to 25 u, melted the middle of the stack at 5000 K, held it at 3200 K for 4.5 ps, cooled it to 1400 K in 9 ps and then to 100 K, and relaxed it. r²SCAN at 500 eV (PAW, Γ point, dipole correction) then relaxed it for up to 12 steps, towards 0.12 eV/Å. Atoms tagged 0 stayed where the potentials put them, and those tagged 2 moved as one body. The undoped stacks' and crystalline oxides' values were calculated beforehand in the DFT code, with the same PAW files. A threshold shift is the vacuum step of a blank, which is the same stack with a layer of HfO₂, less this stack's.", "check_against_measurements": "This method missed its check: for six elements, differences between mean shifts were 0.32 V off, where 0.25 was allowed and predicting no change gives 0.44. That supports a large change's direction, and not its size. The other quantities are unchecked. No measured shift was compared for Li.", "limits": "There is no silicon channel, gate metal or fixed charge, and the layer was put at the interface by hand. The potentials have no explicit long-range electrostatics. PET-MAD's energies favour large dipoles more than r²SCAN's do, so it probably exaggerates differences between layers. The slab's free faces can set its gap. The melt's height is fixed by an assumed volume for each oxide, which the added thickness mostly repeats.", "note": "This is one small glass. Its step scatters from glass to glass by 0.6 to 1.2 V, depending on the layer, so only the mean of many is a prediction. A state's shares are as the DFT code divides it among the atoms, and another division would give other shares.", "zero_of_the_shifts": "The blank only adds HfO₂ to HfO₂, which should shift nothing, yet its vacuum step lies 0.26 ± 0.05 V from that of the stack with no layer, for an unknown cause. So the zero of these shifts is unsure by about that much, and those from the blank were mostly more negative than the measured ones.", "threshold_shift_of_all_cells_V": {"mean": -0.521, "standard_error": 0.086, "cells": 126, "mean_from_the_stack_with_no_layer": -0.262}, "r2SCAN": {"vacuum_step_hafnia_less_silica_eV": -1.032, "slab_gap_eV": 4.329, "highest_filled_state_shares": {"O": 0.94, "Si": 0.01, "Hf": 0.04, "Li": 0.0, "Mg": 0.0}, "lowest_empty_state_shares": {"O": 0.4, "Si": 0.0, "Hf": 0.59, "Li": 0.0, "Mg": 0.0}, "threshold_shift_V": -0.39, "largest_force_left_eV_per_angstrom": 0.106, "dopants": {"Li": {"effective_coordination_number": 3.28, "oxygen_bond_angstrom": 1.947, "share_of_its_oxygens_on_Si": 0.43, "share_of_its_oxygens_on_Hf": 0.57}, "Mg": {"effective_coordination_number": 3.81, "oxygen_bond_angstrom": 2.008, "share_of_its_oxygens_on_Si": 0.89, "share_of_its_oxygens_on_Hf": 0.22}}, "Si_O_Si_bridges": 39, "oxygens_on_one_Si": 18, "O_O_bonds": 0}, "structure_from_the_learned_potentials": {"cell_angstrom": [10.5, 10.5, 28.0], "elements": "O O Si O O O O O O Si Si O Si Si Si O O O Si O O O Si O O O Si Si O O Si O O O Si O Si O O Si O O O O O Si O Si O Si Si O O Si Si Si O O O O O Si O O O O Si Si O O O O Hf Hf O Hf O O Hf O Hf O O Hf Hf O Hf O Hf O O O O O O Hf O O O O O Hf O Hf O O Hf Hf O O Hf O O O O O O O O O Hf O O O O Hf O O Hf Hf Hf O O Hf O Hf Hf O O O O O Hf O Li O O Mg Mg Mg O O Mg O Mg Li O O Mg", "tags": "100001000111110101000100000111101001000111011101100111001001000100101010111212121111222121222211111122111121212122212122121122121111222222221122111111111111111", "positions_angstrom": [[5.26, 4.508, 10.189], [2.27, 1.735, 8.422], [4.449, 5.534, 6.224], [8.019, 7.15, 5.231], [8.524, 3.012, 6.456], [1.043, 7.193, 10.901], [5.318, 6.712, 5.483], [0.569, 9.319, 8.672], [6.514, 10.289, 7.722], [3.042, 0.799, 9.555], [10.052, 9.318, 13.336], [5.94, 8.882, 9.88], [9.319, 1.292, 11.899], [4.761, 4.757, 15.532], [6.81, 8.898, 8.539], [9.392, 2.528, 12.997], [5.598, 1.404, 5.859], [8.358, 9.032, 9.157], [6.651, 0.181, 6.124], [6.735, 7.722, 7.429], [9.37, 0.597, 7.875], [3.204, 4.307, 15.464], [8.494, 4.187, 7.568], [1.124, 5.967, 8.347], [9.398, 8.479, 6.922], [2.342, 7.92, 7.2], [1.857, 1.486, 6.834], [9.723, 3.572, 10.2], [4.48, 1.272, 10.069], [6.182, 7.685, 12.872], [8.341, 3.812, 12.689], [7.057, 4.287, 8.269], [3.579, 3.649, 12.104], [2.818, 5.676, 6.13], [5.484, 4.293, 8.614], [5.203, 5.816, 14.406], [4.62, 2.615, 6.356], [8.17, 0.663, 5.687], [8.886, 5.684, 7.152], [1.953, 5.375, 15.412], [9.36, 10.172, 14.441], [1.2, 9.16, 13.359], [1.88, 10.378, 6.602], [4.342, 6.262, 11.944], [9.964, 1.994, 10.573], [1.336, 5.889, 9.978], [4.791, 5.529, 7.819], [4.789, 7.025, 13.343], [9.418, 7.876, 12.982], [1.972, 9.331, 7.835], [1.638, 6.504, 6.88], [8.387, 3.964, 11.041], [2.254, 0.545, 10.966], [3.968, 4.853, 11.179], [9.27, 1.555, 6.552], [6.573, 7.714, 5.809], [2.821, 5.305, 10.122], [0.367, 1.914, 6.275], [4.869, 4.063, 5.624], [7.678, 0.922, 11.946], [4.868, 2.918, 7.958], [9.285, 6.987, 6.27], [3.149, 9.836, 8.827], [6.894, 3.173, 13.108], [9.59, 3.572, 8.596], [6.321, 9.27, 5.337], [6.643, 1.552, 13.179], [9.541, 9.507, 8.178], [10.046, 10.323, 11.941], [3.066, 2.214, 6.037], [0.313, 4.728, 10.624], [0.346, 6.641, 5.879], [4.957, 4.344, 18.733], [8.454, 4.194, 18.544], [8.159, 0.305, 16.988], [3.163, 0.686, 21.231], [1.345, 2.566, 17.136], [8.413, 9.778, 20.753], [6.922, 6.896, 17.193], [6.662, 7.373, 22.766], [10.185, 1.574, 17.312], [10.13, 0.271, 19.048], [6.633, 0.16, 19.174], [4.75, 10.032, 18.564], [10.163, 5.934, 21.243], [3.159, 4.56, 22.716], [8.416, 3.269, 22.339], [5.461, 8.194, 17.83], [4.914, 8.521, 22.337], [7.354, 7.834, 15.518], [1.414, 7.05, 20.95], [4.912, 1.804, 20.946], [4.914, 7.052, 20.948], [3.161, 9.81, 22.699], [6.9, 1.03, 14.695], [8.358, 9.801, 18.687], [8.529, 7.96, 18.031], [1.127, 7.766, 18.226], [8.716, 5.248, 13.286], [8.594, 2.832, 16.895], [10.162, 7.372, 22.765], [3.163, 5.933, 21.243], [3.067, 9.202, 16.816], [1.377, 4.036, 18.548], [5.674, 3.47, 15.731], [0.997, 5.151, 16.768], [6.662, 5.936, 21.24], [1.601, 9.687, 18.507], [10.167, 2.119, 22.759], [5.046, 5.631, 16.98], [8.413, 8.524, 22.338], [5.092, 0.912, 17.137], [8.418, 4.528, 20.76], [1.417, 1.804, 20.941], [1.409, 9.776, 20.752], [3.322, 3.311, 18.57], [6.665, 9.816, 22.709], [10.166, 5.54, 19.024], [4.918, 9.777, 20.753], [10.168, 4.562, 22.717], [10.202, 6.794, 17.262], [3.163, 2.116, 22.766], [6.555, 3.147, 18.419], [10.122, 2.98, 18.917], [4.909, 4.526, 20.76], [4.912, 3.269, 22.341], [3.064, 0.598, 19.049], [6.664, 4.563, 22.711], [3.532, 7.307, 17.798], [6.687, 1.973, 16.601], [2.079, 8.532, 15.142], [0.312, 7.71, 15.62], [8.412, 7.053, 20.948], [10.165, 0.685, 21.233], [6.663, 2.122, 22.762], [1.413, 8.52, 22.337], [6.663, 0.687, 21.234], [3.166, 7.37, 22.769], [10.162, 9.814, 22.708], [8.414, 1.804, 20.946], [0.767, 10.416, 16.813], [3.231, 5.771, 19.06], [1.416, 3.268, 22.339], [1.413, 4.524, 20.758], [5.798, 7.416, 11.025], [6.711, 5.708, 19.076], [1.278, 5.576, 14.016], [7.803, 7.01, 13.741], [1.327, 9.283, 11.267], [7.763, 9.78, 15.316], [2.747, 6.743, 15.958], [3.657, 8.024, 13.901], [0.03, 6.224, 12.692], [8.445, 5.548, 17.001], [3.672, 1.796, 11.886], [3.161, 1.83, 17.414], [5.271, 0.969, 12.599], [3.302, 8.611, 19.225], [5.857, 0.121, 10.845]]}, "structure_after_r2SCAN": {"cell_angstrom": [10.5, 10.5, 28.0], "elements": "O O Si O O O O O O Si Si O Si Si Si O O O Si O O O Si O O O Si Si O O Si O O O Si O Si O O Si O O O O O Si O Si O Si Si O O Si Si Si O O O O O Si O O O O Si Si O O O O Hf Hf O Hf O O Hf O Hf O O Hf Hf O Hf O Hf O O O O O O Hf O O O O O Hf O Hf O O Hf Hf O O Hf O O O O O O O O O Hf O O O O Hf O O Hf Hf Hf O O Hf O Hf Hf O O O O O Hf O Li O O Mg Mg Mg O O Mg O Mg Li O O Mg", "tags": "100001000111110101000100000111101001000111011101100111001001000100101010111212121111222121222211111122111121212122212122121122121111222222221122111111111111111", "positions_angstrom": [[5.287, 4.494, 10.188], [2.27, 1.735, 8.422], [4.449, 5.534, 6.224], [8.019, 7.15, 5.231], [8.524, 3.012, 6.456], [1.173, 7.149, 10.86], [5.318, 6.712, 5.483], [0.569, 9.319, 8.672], [6.514, 10.289, 7.722], [3.049, 0.803, 9.546], [10.136, 9.166, 13.203], [5.911, 8.857, 9.851], [9.413, 1.179, 11.805], [4.91, 4.472, 15.316], [6.81, 8.898, 8.539], [9.477, 2.376, 12.944], [5.598, 1.404, 5.859], [8.352, 9.041, 9.157], [6.651, 0.181, 6.124], [6.735, 7.722, 7.429], [9.37, 0.597, 7.875], [3.356, 4.035, 15.248], [8.494, 4.187, 7.568], [1.124, 5.967, 8.347], [9.398, 8.479, 6.922], [2.342, 7.92, 7.2], [1.857, 1.486, 6.834], [9.762, 3.52, 10.187], [4.493, 1.285, 10.019], [6.228, 7.532, 12.749], [8.423, 3.659, 12.672], [7.057, 4.287, 8.269], [3.665, 3.579, 12.118], [2.818, 5.676, 6.13], [5.484, 4.293, 8.614], [5.302, 5.59, 14.219], [4.62, 2.615, 6.356], [8.17, 0.663, 5.687], [8.886, 5.684, 7.152], [2.094, 5.089, 15.183], [9.472, 10.005, 14.342], [1.276, 8.992, 13.271], [1.88, 10.378, 6.602], [4.274, 6.221, 11.876], [10.064, 1.943, 10.514], [1.378, 5.829, 9.959], [4.791, 5.529, 7.819], [4.839, 6.899, 13.277], [9.466, 7.752, 12.808], [1.972, 9.331, 7.835], [1.638, 6.504, 6.88], [8.416, 3.834, 11.03], [2.3, 0.518, 10.97], [3.973, 4.777, 11.161], [9.27, 1.555, 6.552], [6.573, 7.714, 5.809], [2.808, 5.12, 10.081], [0.367, 1.914, 6.275], [4.869, 4.063, 5.624], [7.765, 0.822, 11.811], [4.868, 2.918, 7.958], [9.285, 6.987, 6.27], [3.149, 9.836, 8.827], [6.981, 3.012, 13.079], [9.59, 3.572, 8.596], [6.321, 9.27, 5.337], [6.737, 1.394, 13.065], [9.541, 9.507, 8.178], [10.144, 10.217, 11.841], [3.066, 2.214, 6.037], [0.298, 4.724, 10.624], [0.346, 6.641, 5.879], [5.148, 3.961, 18.468], [8.67, 3.798, 18.288], [8.311, -0.048, 16.772], [3.364, 0.269, 20.972], [1.558, 2.132, 16.858], [8.614, 9.361, 20.493], [7.1, 6.533, 16.982], [6.863, 6.956, 22.507], [10.387, 1.168, 16.986], [10.354, -0.141, 18.732], [6.83, -0.234, 18.926], [4.939, 9.627, 18.315], [10.364, 5.517, 20.983], [3.36, 4.143, 22.457], [8.617, 2.852, 22.08], [5.653, 7.804, 17.644], [5.115, 8.104, 22.077], [7.467, 7.548, 15.34], [1.615, 6.633, 20.691], [5.113, 1.388, 20.686], [5.114, 6.635, 20.689], [3.362, 9.393, 22.44], [7.025, 0.759, 14.516], [8.553, 9.421, 18.434], [8.718, 7.575, 17.809], [1.31, 7.4, 17.95], [8.811, 5.087, 13.265], [8.805, 2.457, 16.626], [10.362, 6.955, 22.506], [3.364, 5.516, 20.983], [3.319, 8.881, 16.707], [1.581, 3.624, 18.275], [5.812, 3.177, 15.583], [1.15, 4.761, 16.526], [6.863, 5.519, 20.98], [1.819, 9.294, 18.302], [10.368, 1.702, 22.5], [5.193, 5.319, 16.766], [8.614, 8.107, 22.078], [5.287, 0.542, 16.91], [8.619, 4.111, 20.5], [1.618, 1.387, 20.681], [1.61, 9.359, 20.493], [3.531, 2.915, 18.292], [6.866, 9.399, 22.449], [10.366, 5.131, 18.778], [5.12, 9.36, 20.494], [10.369, 4.145, 22.458], [10.36, 6.4, 17.033], [3.364, 1.699, 22.507], [6.776, 2.77, 18.217], [10.332, 2.559, 18.62], [5.11, 4.109, 20.501], [5.114, 2.852, 22.082], [3.261, 0.213, 18.817], [6.865, 4.146, 22.451], [3.707, 6.925, 17.581], [6.858, 1.641, 16.423], [2.086, 8.368, 15.104], [0.372, 7.343, 15.381], [8.613, 6.636, 20.689], [10.366, 0.268, 20.974], [6.864, 1.705, 22.503], [1.614, 8.103, 22.078], [6.864, 0.27, 20.975], [3.367, 6.953, 22.509], [10.364, 9.397, 22.448], [8.616, 1.387, 20.687], [1.034, 9.948, 16.462], [3.404, 5.359, 18.813], [1.617, 2.852, 22.079], [1.614, 4.108, 20.498], [5.713, 7.358, 10.938], [6.897, 5.321, 18.825], [1.409, 5.249, 13.788], [7.868, 6.826, 13.541], [1.457, 9.195, 11.216], [7.831, 9.484, 15.102], [2.82, 6.472, 15.762], [3.76, 7.916, 13.891], [0.117, 6.092, 12.639], [8.616, 5.171, 16.762], [3.724, 1.73, 11.884], [3.382, 1.412, 17.177], [5.343, 0.866, 12.5], [3.478, 8.195, 19.042], [5.892, 0.125, 10.721]]}, "run_times": ["melt and quench of 2 cells with the learned potential PET-MAD, 64 runs (159 atoms): 2,486 to 4,878 s each on 4 vCPUs (AMD EPYC, Intel Xeon).", "r²SCAN relaxation, 127 runs (159 atoms): 87 to 1,360 s each on 16 vCPUs (AMD EPYC, Intel Xeon).", "HSE06 single point, 4 runs (159 atoms): 569 to 758 s each on 16 vCPUs (Intel Xeon)."]}